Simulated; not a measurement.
{"formula": "CuPdSbS3", "space_group": "P2_12_12_1", "property": "point defect", "of": {"defect": "Gd on Pd's site"}, "method": {"name": "HSE06 supercell at one k-point, with the atoms held where r²SCAN left them after a search in PBEsol, and corrected for its size, with the 4f electrons of Gd held in the core, as many as Gd³⁺ has", "program": "VASP 6.6.1, with our DFT code for the band gap and the permittivities, and pydefect 0.10.1 for the correction", "known_error": "This sort of defect wasn't checked systematically, but donors' levels deeper than 0.1 eV were 0.3 eV from measured ones on average, and anion vacancies' 0.5 eV; any level at which the 4f shell of Gd gains or loses an electron is missing, and so is any charge that needs one."}, "notes": ["Charges from +1 to −1 were calculated, in a supercell of 96 atoms whose images lie 12.6 Å apart. There, at one mean-value k-point, away from Γ, VASP relaxed nine defect structures with PBEsol, and then, with r²SCAN, the best at each charge that the defect held. A relaxation stops, often at its first step in the second functional, once it is predicted to gain under 4 meV more in the first or 8 meV in the second, and that gain is counted. One that runs out of steps may have up to 50 meV left. The size correction (after Kumagai and Oba) uses a static permittivity of 20 to 29 by axis.", "Only the nearest neighbours are listed, so longer bonds may be left out.", "A shallow level's depth isn't the hybrid's own, since the model takes its mass and permittivity from the study in r²SCAN.", "The remaining notes are on the crystal's structure and ground state.", "r²SCAN puts Cu's and Ag's filled d levels too high, so such a compound's gap is typically 0.6 to 1.1 eV too narrow, and can close."], "values": {"host_band_gap_eV": 1.34, "stable_charges": [1, 0], "further_charges_may_be_stable": true, "transition_levels": [{"charges": "+1/0", "above_valence_band_eV": 1.33, "below_conduction_band_eV": 0.02, "kind": "shallow donor"}]}, "structure": {"cell": {"a": 5.013, "b": 7.557, "c": 12.714}, "sites": [["Cu", "4a", 0.0266, 0.1184, 0.4361], ["Pd", "4a", 0.0059, 0.6303, 0.7508], ["Sb", "4a", 0.0417, 0.1241, 0.1278], ["S", "4a", 0.2203, 0.1284, 0.9134], ["S", "4a", 0.2284, 0.6295, 0.9161], ["S", "4a", 0.2491, 0.379, 0.7054]], "relaxed_in": "r²SCAN", "starting_structure": "a calculated one from the Open Quantum Materials Database"}, "ground_state": {"method": "r²SCAN", "program": "our DFT code", "energy_above_hull_meV_per_atom": 0, "magnetic_order": "none"}, "notes_on_the_results": {"notes": ["VASP then ran HSE06 on four of the defect's structures and on the perfect cell, with the atoms held. Those are the states that were stable in r²SCAN or might become so, and the hybrid hasn't tested any other charge. The valence-band top is the perfect cell's highest level, moved by r²SCAN's step from its k-point to the true top, and the gap of 1.3 eV is HSE06's by our DFT code. These values leave out spin–orbit coupling, which narrows the ground state's gap by 0.03 eV.", "As the Fermi level rises through the gap, the defect's charge goes from +1 to 0. (+1/0) is shallow: no deeper state of its electron was found, and a hydrogen-like model with a calculated band mass of 0.63 free-electron masses binds it by roughly 0.016 eV. No negative state was found to be stable in the gap (though the crossing (+1/−1) lies only 0.19 eV inside the conduction band).", "Counting from the valence-band top, the study from r²SCAN's energies, in the same gap, has (+1/0) shallow, about 0.016 eV from the conduction-band bottom by a hydrogen-like model.", "At a charge of +1, it has 4 S at 2.61 to 2.80 Å and 1 Sb at 3.02 Å, where Pd had 4 S at 2.33 to 2.38 Å, and lies 0.9 Å off the site.", "The 4f electrons of Gd are held in the core, so any band edge, level or trapping that they would bring is left out. This method can miss carriers that trap themselves on low-spin Co in its oxides, so it may miss one on Pd here, and a shallow level may in truth be deep. At a charge of −1 the extra electrons spread widely from each of the search's usual starting structures that settled in PBEsol, whose conduction band lies too low. So three distorted starting structures were relaxed again at a k-point where that band lies 0.14 eV higher. None gave a settled structure with those electrons localised in the gap. A DX centre isn't ruled out.", "These further numbers aren't settled. Another state at a charge of 0 isn't counted, since some of the charge is in a band. If it is counted, then by HSE06's own states, at +1, 0 and −1, (+1/0) lies 0.05 eV below the conduction-band bottom. The energy of so spread an electron depends on the cell. At its one k-point, the perfect crystal's lowest empty level lies 0.20 eV above the conduction-band bottom, and the electron gains up to 0.07 eV by exchange with itself."]}, "run_times": {"this_property": ["Our DFT code, r²SCAN single point (24 atoms, 24 k-points): 25 s on 4 vCPUs (Intel Xeon 6975P-C).", "Our DFT code, HSE06 single point with band energies (24 atoms, 54 k-points, bands at 3 k-points): 5.2 min on 32 vCPUs (Intel Xeon).", "Our DFT code, r²SCAN single point with band energies (24 atoms, 48 k-points, bands at 4 k-points): 47 s on 4 vCPUs (Intel Xeon).", "Our DFT code, r²SCAN DFPT Γ-point phonons, permittivity and Born charges with their ground state (24 atoms, 96 k-points, further k-points of its own for the field's response): 9.1 min on 16 vCPUs (Intel Xeon).", "pydefect, finite-size charge corrections, 12 runs: 2 to 3 s each on 4 vCPUs (AMD EPYC), summing to 26 s.", "Its runs, timed or not, include those on the perfect crystal, and the semilocal search for the defect's structures."]}}